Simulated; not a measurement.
{"formula": "Fe6Zn2CN", "space_group": "C2/m", "property": "electric field gradients and quadrupole couplings", "method": {"name": "r²SCAN", "program": "dft", "known_error": "In our tests on 74 crystals, none a known magnet or with a U, 83 quadrupole couplings lay typically 10% from the measured ones, but small ones can be far off, and in four salts with nearly degenerate d orbitals Fe's Mössbauer splittings were mostly 1.6 to 3 times too large."}, "notes": ["The gradients are for atoms at rest. Vzz is the tensor's principal value of largest size. A coupling is the size of eQVzz/h, for the isotope's tabulated quadrupole moment Q (Stone, IAEA, INDC(NDS)-0833, 2021). A site's number counts its element's sites in the structure's order.", "The gradients are those of the magnetic state, whose order, uneven filling of the orbitals or slight distortion can give a site a gradient or an asymmetry that the structure's symmetry forbids. Where it makes a site's atoms differ, the largest is given. An NQR line leaves out the hyperfine field of that order, which would split it.", "The remaining notes are on the crystal's structure and ground state.", "r²SCAN can give a metal moments that are too large, or that the real one lacks, and can choose the wrong order."], "caution": "The crystal's structure or ground state is in some doubt; see the notes after the results.", "values": {"sites": {"Fe1": {"Vzz_1e21_V_per_m2": -10.1, "asymmetry": 0.35}, "Fe2": {"Vzz_1e21_V_per_m2": -4.51, "asymmetry": 0.45}, "Fe3": {"Vzz_1e21_V_per_m2": -7.31, "asymmetry": 0.36}, "Zn": {"Vzz_1e21_V_per_m2": 0.74, "asymmetry": 0.04, "isotope": "67Zn", "quadrupole_coupling_size_MHz": 2.19, "highest_NQR_line_MHz": 0.657}, "C": {"Vzz_1e21_V_per_m2": -0.14, "asymmetry": 0.63}, "N": {"Vzz_1e21_V_per_m2": 0.55, "asymmetry": 0.33, "Vzz_axis": "at 67° to its shortest bond (to Fe)", "isotope": "14N", "quadrupole_coupling_size_MHz": 0.27, "highest_NQR_line_MHz": 0.225}}}, "structure": {"cell": {"a": 5.55, "b": 5.291, "c": 7.66, "beta": 93.73}, "sites": [["Fe", "4e", 0.25, 0.25, 0], ["Fe", "4f", 0.25, 0.25, 0.5], ["Fe", "4i", 0.0012, 0, 0.7496], ["Zn", "4i", 0.498, 0, 0.2474], ["C", "2a", 0, 0, 0], ["N", "2c", 0, 0, 0.5]], "relaxed_in": "r²SCAN", "starting_structure": "a calculated one, made by putting other elements into a structure from the Materials Project or the Crystallography Open Database and relaxing it with the learned potential PET-OMat"}, "ground_state": {"method": "r²SCAN", "program": "dft", "energy_above_hull_meV_per_atom": 62, "magnetic_order": "antiferromagnetic"}, "notes_on_the_results": {"notes": ["By Löwdin's projections, N's p orbital along the axis of Vzz holds 1.46 electrons, and the two across it 1.49 each on average. These counts move charge from anions to cations, so they compare only between sites with like neighbours, and to about 0.03 electron. In our tests an imbalance of under 0.2 electron followed the gradient poorly.", "At Fe1, Fe2, Fe3, Zn and C, a coarser mesh of k-points may change the gradient by up to a quarter, or by 0.04 × 10²¹ V/m² where it is small.", "The remaining notes are on the crystal's structure and ground state.", "The crystal's relaxation began in space group P4/mmm with 10 atoms in the primitive cell, and didn't keep that symmetry.", "Against the structure on which the magnetic orders were first compared, the lowest one's relaxation strains the crystal by up to 5.2%."]}, "run_times": {"this_property": ["r²SCAN single point with electric field gradients, 2 runs (20 atoms, spin-polarised): 2.3 min (420 k-points) and 4.7 min (864 k-points) on 16 vCPUs (AMD EPYC).", "r²SCAN single point (20 atoms, 392 k-points, spin-polarised): 2.9 min on 16 vCPUs (AMD EPYC).", "Together these used 2.6 vCPU-hours."]}}